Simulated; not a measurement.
{"series": "Core levels of the products of the adsorption of the compounds MMe3 on bare Pt(111)", "what_changes": "the central atom M", "about": "These values are gathered from the members' own records, and the series may have further members that aren't given here. A pair of members is compared in the methods that have both. The methods disagree on it if two put it in opposite orders, each by more than any stated margin, and it's otherwise too close to tell if one is within that margin. Signs are counted likewise. A percentage is null where the mean size is within the margin. Agreement between methods doesn't show that they're right.", "quantities": [{"quantity": "shift of the named atom's line from the free molecule's, in eV", "methods_and_checks": ["Plane-wave PAW DFT in VASP 6.6.1, as the difference of total energies with and without a core hole, corrected on a surface for the hole's periodic images. Each functional takes the same structure, which r²SCAN+rVV10 in our DFT code relaxed, mostly from a learned potential's proposal. Each element's binding energies are tied to one measured line, so the functionals' agreement on their size shows little, and it's their changes between members that test them. The runs have a frozen core, and on our test molecules r²SCAN's 2p shifts of Al, Si, P and S were on average 6 to 7% larger than all-electron PySCF's, by up to 0.6 eV, and some metals' were off by as large a share or more. A small shift whose initial- and final-state parts nearly cancel can be off by a larger one. A member with unlike atoms of an element gives the sort that its note names. Unless the quantity names an element, that atom can be of another element from one member to the next, as the one that binds comes first. Outside metals each face has its own zero, its vacuum level, so a change of binding energy between faces includes that of their potentials, and spectra wouldn't show it as it stands. Members can differ in their site and coverage, and their own records have the known errors."], "members": [{"member": "AlMe3", "note": "2p3/2 of Al in CH3Al, bonded to C, and to 3 Pt of the surface; counted from free AlMe3's Al bonded to 3 C; its sort is unchecked against measurements", "r²SCAN": -1.18, "RPBE": -1.31, "PBEsol": -1.06}, {"member": "GaMe3", "note": "2p3/2 of Ga in CH3Ga, bonded to C, and to 3 Pt of the surface; counted from free GaMe3's Ga bonded to 3 C; its sort is unchecked against measurements", "r²SCAN": -1.11, "RPBE": -1.2, "PBEsol": -0.99}, {"member": "InMe3", "note": "3d5/2 of In in CH3In, bonded to C, and to 3 Pt of the surface; counted from free InMe3's In bonded to 3 C; its sort is unchecked against measurements", "r²SCAN": -0.84, "RPBE": -0.96, "PBEsol": -0.79}], "agreement": {"margin": 0.1, "all methods": {"on_each_member's_sign": {"agree": 3, "disagree": 0}, "on_each_pair's_order": {"agree": 2, "disagree": 0, "too_close_to_tell": 1}}, "RPBE against r²SCAN": {"on_each_member's_sign": {"agree": 3, "disagree": 0}, "on_each_pair's_order": {"agree": 2, "disagree": 0, "too_close_to_tell": 1}, "mean_difference": -0.113, "mean_absolute_difference_as_percent_of_the_mean_size": 10.9, "mean_absolute_difference_in_changes_between_members_as_percent_of_their_mean_size": 11.8}, "PBEsol against r²SCAN": {"on_each_member's_sign": {"agree": 3, "disagree": 0}, "on_each_pair's_order": {"agree": 2, "disagree": 0, "too_close_to_tell": 1}, "mean_difference": 0.0967, "mean_absolute_difference_as_percent_of_the_mean_size": 9.3, "mean_absolute_difference_in_changes_between_members_as_percent_of_their_mean_size": 20.6}}}, {"quantity": "C 1s binding energy from the Fermi level, in eV", "methods_and_checks": ["Plane-wave PAW DFT in VASP 6.6.1, as the difference of total energies with and without a core hole, corrected on a surface for the hole's periodic images. Each functional takes the same structure, which r²SCAN+rVV10 in our DFT code relaxed, mostly from a learned potential's proposal. Each element's binding energies are tied to one measured line, so the functionals' agreement on their size shows little, and it's their changes between members that test them. The runs have a frozen core, and on our test molecules r²SCAN's 2p shifts of Al, Si, P and S were on average 6 to 7% larger than all-electron PySCF's, by up to 0.6 eV, and some metals' were off by as large a share or more. A small shift whose initial- and final-state parts nearly cancel can be off by a larger one. A member with unlike atoms of an element gives the sort that its note names. Unless the quantity names an element, that atom can be of another element from one member to the next, as the one that binds comes first. Outside metals each face has its own zero, its vacuum level, so a change of binding energy between faces includes that of their potentials, and spectra wouldn't show it as it stands. Members can differ in their site and coverage, and their own records have the known errors."], "members": [{"member": "AlMe3", "note": "1s of C in CH3, bonded to 3 H, and to Pt of the surface; its sort is unchecked against measurements", "r²SCAN": 282.95, "RPBE": 283.03, "PBEsol": 283.01}, {"member": "GaMe3", "note": "1s of C in CH3, bonded to 3 H, and to Pt of the surface; its sort is unchecked against measurements", "r²SCAN": 282.97, "RPBE": 283.06, "PBEsol": 283.03}, {"member": "InMe3", "note": "1s of C in CH3, bonded to 3 H, and to Pt of the surface; its sort is unchecked against measurements", "r²SCAN": 283.02, "RPBE": 283.1, "PBEsol": 283.08}], "agreement": {"margin": 0.1, "all methods": {"on_each_member's_sign": {"agree": 3, "disagree": 0}, "on_each_pair's_order": {"agree": 0, "disagree": 0, "too_close_to_tell": 3}}, "RPBE against r²SCAN": {"on_each_member's_sign": {"agree": 3, "disagree": 0}, "on_each_pair's_order": {"agree": 0, "disagree": 0, "too_close_to_tell": 3}, "mean_difference": 0.0833, "mean_absolute_difference_as_percent_of_the_mean_size": 0.0, "mean_absolute_difference_in_changes_between_members_as_percent_of_their_mean_size": null}, "PBEsol against r²SCAN": {"on_each_member's_sign": {"agree": 3, "disagree": 0}, "on_each_pair's_order": {"agree": 0, "disagree": 0, "too_close_to_tell": 3}, "mean_difference": 0.06, "mean_absolute_difference_as_percent_of_the_mean_size": 0.0, "mean_absolute_difference_in_changes_between_members_as_percent_of_their_mean_size": null}}}, {"quantity": "shift from the substrate's own line, of a surface atom that the species has changed, in eV", "methods_and_checks": ["Plane-wave PAW DFT in VASP 6.6.1, as the difference of total energies with and without a core hole, corrected on a surface for the hole's periodic images. Each functional takes the same structure, which r²SCAN+rVV10 in our DFT code relaxed, mostly from a learned potential's proposal. Each element's binding energies are tied to one measured line, so the functionals' agreement on their size shows little, and it's their changes between members that test them. The runs have a frozen core, and on our test molecules r²SCAN's 2p shifts of Al, Si, P and S were on average 6 to 7% larger than all-electron PySCF's, by up to 0.6 eV, and some metals' were off by as large a share or more. A small shift whose initial- and final-state parts nearly cancel can be off by a larger one. A member with unlike atoms of an element gives the sort that its note names. Unless the quantity names an element, that atom can be of another element from one member to the next, as the one that binds comes first. Outside metals each face has its own zero, its vacuum level, so a change of binding energy between faces includes that of their potentials, and spectra wouldn't show it as it stands. Members can differ in their site and coverage, and their own records have the known errors."], "members": [{"member": "AlMe3", "note": "4f7/2 of surface Pt bonded to 9 Pt, and to C of the species; its sort is unchecked against measurements", "r²SCAN": 0.48, "RPBE": 0.39, "PBEsol": 0.35}, {"member": "GaMe3", "note": "4f7/2 of surface Pt bonded to 9 Pt, and to C of the species; its sort is unchecked against measurements", "r²SCAN": 0.46, "RPBE": 0.38, "PBEsol": 0.34}, {"member": "InMe3", "note": "4f7/2 of surface Pt bonded to 9 Pt, and to C of the species; its sort is unchecked against measurements", "r²SCAN": 0.48, "RPBE": 0.39, "PBEsol": 0.35}], "agreement": {"margin": 0.1, "all methods": {"on_each_member's_sign": {"agree": 3, "disagree": 0}, "on_each_pair's_order": {"agree": 0, "disagree": 0, "too_close_to_tell": 3}}, "RPBE against r²SCAN": {"on_each_member's_sign": {"agree": 3, "disagree": 0}, "on_each_pair's_order": {"agree": 0, "disagree": 0, "too_close_to_tell": 3}, "mean_difference": -0.0867, "mean_absolute_difference_as_percent_of_the_mean_size": 18.3, "mean_absolute_difference_in_changes_between_members_as_percent_of_their_mean_size": null}, "PBEsol against r²SCAN": {"on_each_member's_sign": {"agree": 3, "disagree": 0}, "on_each_pair's_order": {"agree": 0, "disagree": 0, "too_close_to_tell": 3}, "mean_difference": -0.127, "mean_absolute_difference_as_percent_of_the_mean_size": 26.8, "mean_absolute_difference_in_changes_between_members_as_percent_of_their_mean_size": null}}}]}